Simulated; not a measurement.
{"formula": "UHBr2", "space_group": "R3m", "property": "magnetic ordering temperature, exchange couplings and magnons", "method": {"name": "r²SCAN+rVV10 fit to collinear orders' energies, with a classical Monte Carlo", "program": "The DFT code and UppASD 6.0.2", "known_error": "Our tests had too few crystals with such spins to give its error."}, "notes": ["These values belong to the calculated collinear order, which may well not be the real one, and another order would have others.", "The couplings are from the energies of collinear orders, with the relaxed crystal held. 14 runs were made, in cells of up to 16 atoms. The k-meshes have 24 to 64 points. The order's distortion, which is averaged out of the structure, is left out of these runs too. It lowers the calculated order, so the model can understate that order's stability and its ordering temperature.", "The Curie–Weiss temperature is much rougher than an ordering temperature, and can have the wrong sign where couplings compete.", "With the same couplings, quantum spins S would have mean-field and Curie–Weiss temperatures (S + 1)/S times as large as these classical ones.", "The remaining notes are on the crystal's structure and ground state.", "A partly filled 5f shell has several states in r²SCAN, and a calculation can end in one that is up to 0.1 eV per atom above the lowest, with another gap and another ranking of the magnetic orders.", "The ground state's moments on uranium are the spins alone, without the orbital moments that spin–orbit coupling brings. The real moments on uranium, and their order, may be quite different, or they may vanish.", "r²SCAN puts the filled 5f levels of uranium too high and the empty ones too low, so the real gap may be much wider than r²SCAN's, as it was by 1.5 to 2 eV in our tests of three dioxides.", "With spin–orbit coupling a gap in r²SCAN+rVV10 is usually too narrow, so it needn't be nearer the real one than the gap without.", "r²SCAN+rVV10 can choose the wrong magnetic order, or give one to a crystal that really has none."], "caution": "Some of these results are doubtful; see the notes after them.", "structure": {"cell": {"a": 3.973, "c": 21.107}, "sites": [["U", "3a", 0, 0, 0], ["H", "3a", 0, 0, 0.3334], ["Br", "3a", 0, 0, 0.5737], ["Br", "3a", 0, 0, 0.7596]], "relaxed_in": "r²SCAN+rVV10", "starting_structure": "a calculated one from the Alexandria database"}, "values": {"neel_temperature_K": null}, "ground_state": {"method": "r²SCAN+rVV10", "program": "dft", "energy_above_hull_meV_per_atom": 0, "magnetic_order": "antiferromagnetic"}, "notes_on_the_results": {"notes": ["Because of the f moments of U, none of the figures below is given as a value.", "They are fitted to E = −Σ J e·e over pairs of unit vectors, so a positive J favours parallel spins. There are 4 couplings, out to 7.9 Å, which take in those of longer bonds. The fit misses the energies by 0.02 meV per spin, where those energies span 11 meV per spin. The spins are U 3.0 μB, by the orders' net moments. Spin–orbit coupling is left out, and the functional describes the f moments of U badly, so what follows may be far from the truth.", "The chief couplings in meV, each with the first atom's number of such neighbours and how their spins lie: U–U −3.18 (6 at 3.97 Å, 67% opposed), +1.82 (6 at 6.88 Å, 33% opposed), +0.02 (6 at 7.40 Å, 33% opposed), −0.52 (6 at 7.95 Å, 67% opposed).", "All of one atom's couplings add up to: U +11.1 meV. In such a sum each counts as positive where it favours this order. In the model, parallel spins lie 11 meV per spin above this order, with the structure held.", "Cooled in UppASD, the model ends in a spiral or canted state, 5.5 meV per spin below this order. That gain is 49.7% of the cooled state's energy. In that state the U–U pairs at 3.97 Å that are parallel in this order have a mean cosine of −0.50, and the U–U pairs at 6.88 Å that are opposed in this order have a mean cosine of +1.00.", "In a classical Monte Carlo (UppASD) the cooled state orders at 44 K, against 85 K in mean field. That state isn't the collinear order that was calculated. In one direction its order has next to no stiffness, since its layers or chains are hardly coupled or since couplings cancel, and a lone layer or chain of such spins never quite orders. So the Monte Carlo's figure is only an estimate: the temperature at which the order spreads across the finite sample that was simulated, or across one of its layers. Whether and where the real crystal orders would depend on its anisotropy and on quantum fluctuations, which are left out. The Curie–Weiss temperature is −43 K for these classical spins.", "The remaining notes are on the crystal's structure and ground state.", "In its magnetic order, a distortion shifts atoms by up to 0.02 Å, which is averaged out in the structure that is given."]}, "run_times": {"this_property": ["r²SCAN+rVV10 single point, 8 runs (spin-polarised): from 44 s (8 atoms, 64 k-points) to 8.5 min (16 atoms, 24 k-points) on 4 vCPUs (AMD EPYC), summing to 27 min.", "r²SCAN+rVV10 single point, 6 runs (16 atoms, spin-polarised): from 2.4 min (36 k-points) to 7.0 min (30 k-points) on 16 vCPUs, summing to 27 min.", "UppASD, classical Heisenberg Monte Carlo temperature scan with the model's ground state (4 spins and 48 couplings per cell, supercells of some thousands of spins): 2.4 min on 16 vCPUs (AMD EPYC).", "Together these used 9.6 vCPU-hours."]}}